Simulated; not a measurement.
{"formula": "BaCuScSeS2", "space_group": "Cmcm", "property": "effective masses", "method": {"name": "r²SCAN without spin–orbit coupling or phonons, as the bare bands' conductivity masses, averaged over each edge's carriers at 300 K", "program": "The DFT code and BoltzTraP2 26.3.1", "known_error": "In our tests against HSE06 with spin–orbit coupling, r²SCAN's mean masses were 8% off for the electrons of 12 semiconductors and 13% off for the holes of nine, which were mostly too light."}, "notes": ["A carrier's mass is the harmonic mean over directions.", "The distance to the next band is the least at one k-point, among the states within 0.1 eV of the edge.", "Coordinates of k are in the reciprocal axes of the conventional cell.", "The remaining notes are on the crystal's structure and ground state.", "r²SCAN puts Cu's and Ag's filled d levels too high, so such a compound's gap is typically 0.6 to 1.1 eV too narrow, and can close."], "structure": {"cell": {"a": 3.945, "b": 13.688, "c": 10.054}, "sites": [["Ba", "4c", 0, 0.2446, 0.25], ["Cu", "4c", 0, 0.5342, 0.25], ["Sc", "4a", 0, 0, 0], ["Se", "4c", 0, 0.9292, 0.25], ["S", "8f", 0, 0.3768, 0.5571]], "relaxed_in": "r²SCAN", "starting_structure": "a calculated one from the Open Quantum Materials Database"}, "values": {"electron_mass_mₑ": 0.81, "electron_masses_by_direction_mₑ": {"along a": 0.43, "along c": 1.4, "along b": 1.5}, "electron_density_of_states_mass_mₑ": 0.95, "effective_density_of_conduction_states_at_300_K_per_cm3": 2.3e+19, "conduction_bottom_at": "zone-boundary point k = (0, 1, 0)", "distance_to_the_next_conduction_band_eV": 0.26, "hole_mass_mₑ": 0.75, "hole_masses_by_direction_mₑ": {"along a": 0.38, "along c": 0.97, "along b": 3.1}, "hole_density_of_states_mass_mₑ": 0.94, "effective_density_of_valence_states_at_300_K_per_cm3": 2.3e+19, "valence_top_at": "Γ", "distance_to_the_next_valence_band_eV": 0.06}, "ground_state": {"method": "r²SCAN", "program": "dft", "energy_above_hull_meV_per_atom": 27, "magnetic_order": "none"}, "run_times": {"this_property": ["r²SCAN single point with band energies (12 atoms, 96 k-points, bands at 48 k-points): 21 s on 4 vCPUs (AMD EPYC).", "r²SCAN single point with band energies, 5 runs (12 atoms, 96 k-points): from 14 s (bands at 121 k-points) to 32 s (bands at 236 k-points) on 16 vCPUs, summing to 1.8 min.", "BoltzTraP2, band interpolation and Boltzmann transport (12 atoms, 5 bands, 622 irreducible k-points): 17 s on 4 vCPUs (AMD EPYC).", "Together these used 31 vCPU-minutes."]}}